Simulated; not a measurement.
{"material": "amorphous La₇₃Si₂₇ oxide", "family": "amorphous high-κ oxides", "design": {"base": "La", "second": "Si", "second_percent": 27, "third": null, "third_percent": 0, "fourth": null, "fourth_percent": 0, "nitrogen": 0}, "nominal_atomic_percent": {"La": 27.7, "O": 62.05, "Si": 10.25}, "method": "The learned potential PET-MAD-S 1.6 cooled 6 melts of about 101 atoms (starting temperature 3500 to 4200 K) at 77 to 93 K/ps, with its pressure corrected to DFT's, to 45% of their starting temperature, and then to 300 K in a few ps. r²SCAN+rVV10 then relaxed each glass's atoms and volume at 0 K. Springs kept the hot anions from pairing. So fast a quench leaves more disorder than a real glass has, and the composition may really crystallise or unmix. VASP then calculated the cells in r²SCAN+rVV10 at one k-point, without spin. A cell counts as relaxed if no force is over 0.15 eV/Å. A learned potential proposes how the ions follow a strain or a field, and directions in which it slides are pinned. That can leave one cell's modulus a fifth too high. The moduli are Voigt's averages, an upper bound. Neighbours are counted within 1.32 times the cation's usual distance to its three nearest anions, and their means are over the cations. The mean bond length averages each kind of bond's median. The formation energy is from the elements' crystals and molecules, whose runs had their own cutoff and k-meshes, with no correction. The electrons' responses are plain r²SCAN's. The spectrum is of independent electrons on a finer mesh, with the empty bands raised by HSE06's shift. Tauc's line is fitted where α is 30,000 to 200,000 per cm, and no gap is given where it ends well below the cells' lowest transitions. The index is at 633 nm, from ε∞ in a finite field, with that spectrum's dispersion.", "check_against_measurements": {"summary": "Against measurements on dense films and bulk glasses of oxides and oxynitrides, this method's mean error, and its root-mean-square error in a change, were: density 1% low and 5% (45 cases); Young's modulus 18% low and 21% (29 cases); index 1% high and 3% (34 cases); dielectric constant κ 3% low and 37% (76 cases); Tauc gap 13% low and 23% (31 cases, and 1 with no value). Over amorphous materials of all sorts, they were 1% high and 2% for 50 bond lengths, and 1% high and 13% for 53 coordination numbers. No formation energy or thermal conductivity was compared.", "properties": {"density": {"bar": "met", "least_change_taken_as_resolved": "12%"}, "Young's modulus": {"bar": "missed, with an error in a change of 21% (23% among films), against a bar of 11% and 64% for predicting no change", "least_change_taken_as_resolved": "26%"}, "refractive index": {"bar": "missed, with an error in a change of 4.1% among films, against a bar of 3.5% and 19% for predicting no change", "least_change_taken_as_resolved": "7%"}, "dielectric constant κ": {"bar": "missed, with an error in a change of 37% (45% among films), against a bar of 15% and 90% for predicting no change", "least_change_taken_as_resolved": "57%"}, "Tauc gap": {"bar": "missed, with an error in a change of 23%, against a bar of 9% and 39% for predicting no change", "least_change_taken_as_resolved": "26%"}, "mean bond length": {"bar": "missed, with an error in a change of 2.7% among films, against a bar of 2% and 22% for predicting no change", "least_change_taken_as_resolved": "4%"}, "mean coordination number": {"bar": "missed, with an error in a change of 13% (15% among films), against a bar of 10% and 69% for predicting no change", "least_change_taken_as_resolved": "17%"}}}, "known_limit": "In the comparison with measurements, five of nine films with much La or Zr had a calculated κ of 1.6 to 1.8 times the measured one, though two of LaLuO₃ had a third too little. So a rise in κ that comes from adding either may not be real.", "density_g_per_cm3": {"mean": 5.505, "standard_error": 0.024, "cells": 6}, "youngs_modulus_gpa": {"mean": 76.059, "standard_error": 3.679, "cells": 6}, "refractive_index": {"mean": 1.942, "standard_error": 0.003, "cells": 4}, "static_dielectric_constant": {"mean": 19.112, "standard_error": 0.713, "cells": 4}, "tauc_gap_ev": {"mean": 5.526, "standard_error": 0.049, "cells": 4}, "mean_coordination": {"mean": 6.239, "standard_error": 0.033, "cells": 6}, "mean_bond_length_angstrom": {"mean": 2.353, "standard_error": 0.002, "cells": 6}, "formation_energy_ev_per_atom": {"mean": -3.58, "standard_error": 0.006, "cells": 6}, "reuss_lower_bound_on_youngs_modulus_gpa": 69.388, "neighbours": {"La": {"O": {"number": 7.065, "median_distance_angstrom": 2.503}}, "O": {"La": {"number": 3.157, "median_distance_angstrom": 2.503}, "Si": {"number": 0.66, "median_distance_angstrom": 1.634}}, "Si": {"O": {"number": 4.0, "median_distance_angstrom": 1.634}}}, "spectrum": {"note": "Near and below the gap it includes the defect states that so fast a quench leaves.", "photon_energy_ev": [4.5, 5.0, 5.5, 6.0, 6.5, 7.0, 7.5, 8.0, 8.5], "epsilon_2": [0.0, 0.001, 0.053, 0.303, 1.139, 2.591, 3.549, 3.657, 3.585]}, "notes_on_the_results": {"remarks": ["HSE06's highest filled and lowest empty levels at Γ, which may be a defect's, lie 5.12, 4.99, 5.41, 5.16 eV apart in the cells. It puts the six levels on each side of the gap 1.17 eV further apart, on average, than r²SCAN does.", "Tauc's line is fitted to the cells' mean r²SCAN spectrum of independent electrons, raised by that much, where α is 30,000 to 200,000 cm⁻¹. α first reaches 10,000 cm⁻¹ at 5.60 eV and 100,000 cm⁻¹ at 6.35 eV.", "The cells' own indices are 1.934, 1.944, 1.944, 1.947, and those cells' mean density is 5.510 g/cm³."]}, "run_times": ["melt and quench on the learned potential PET-MAD-S 1.6 (with VASP's single points, to correct its pressure), 6 runs (100 to 103 atoms): 4,546 to 11,213 s each on 4 vCPUs (AMD EPYC, Intel Xeon).", "r²SCAN+rVV10 relaxation in VASP, 6 runs (100 to 103 atoms): 468 to 1,331 s each on 16 vCPUs (Intel Xeon).", "r²SCAN response to a field in VASP, 4 runs (100 to 103 atoms): 2,333 to 3,627 s each on 16 vCPUs (AMD EPYC, Intel Xeon).", "r²SCAN+rVV10 force constants in VASP, 4 runs (100 to 103 atoms): 811 to 2,081 s each on 16 vCPUs (AMD EPYC, Intel Xeon).", "r²SCAN+rVV10 elastic constants in VASP, 6 runs (100 to 103 atoms): 1,535 to 3,211 s each on 16 vCPUs (AMD EPYC, Intel Xeon).", "HSE06 levels in VASP, 4 runs (100 to 103 atoms): 346 to 565 s each on 16 vCPUs (AMD EPYC, Intel Xeon).", "r²SCAN optical spectrum in VASP, 4 runs (100 to 103 atoms): 1,201 to 2,173 s each on 16 vCPUs (AMD EPYC, Intel Xeon)."]}